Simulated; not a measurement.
{"property": "core-level binding energies and their shifts (XPS)", "surface": "bare MgO(100)", "species": "AlEt3 (triethylaluminium), adsorbed whole. Its Al is bonded to 1 O of the surface.", "structure_from": "r²SCAN+rVV10 in our DFT code relaxed it, after a search with a learned potential. It's the lowest structure found in which the adsorbate stays whole, and its reactions, which may lead lower, weren't searched for. In that functional it lies at -2.10 eV from the clean slab and the free adsorbate.", "series": ["Core levels after adsorption of compounds of Al on bare MgO(100), changing the ligands", "Core levels after adsorption of AlEt3 on bare oxides, changing the oxide"], "slab": "The slab was cut from the bulk crystal, with 3 planes, of which the lowest is held. Its back is bare and relaxed. Here its cell has 48 Mg, 48 O, Al, 6 C and 15 H in all, on 1.41 nm², which makes 0.71 of the added species per nm².", "definition": "A binding energy is the energy that takes one electron out of that atom's core shell, with the other electrons relaxed and the nuclei held, as in the main line of an X-ray photoelectron spectrum (XPS). It counts from the clean face's vacuum level, with the substrate's own lines held where they are on the clean face, as spectra are aligned in practice. A measured spectrum counts from the sample's Fermi level, and so lies several eV lower, so it's the distances between the lines here, the substrate's included, that compare with one. A shift is this line less the other, so that a positive one is a higher binding energy. Its initial-state part is the change in the depth of the shell's Kohn–Sham level without a hole, and its final-state part is the rest, which is negative where the hole is better screened. Satellites, multiplets and vibrations are left out.", "method": "Plane-wave PAW DFT in VASP 6.6.1, in r²SCAN, HSE06 and PBEsol, all on that one structure, with a cutoff of 450 eV, real-space projectors, Gaussian smearing of 0.05 eV, the Γ point, and the Coulomb kernel cut off across the vacuum. The PAW files are Mg_GW, O, Al_GW, C and H. Each energy is the difference of two self-consistent total energies, with and without the hole (ΔSCF). The hole is spherical and has no spin, and the rest of the core is frozen. The runs have no spin. The electron leaves the slab. Our own classical correction turns the thin slab, with a hole in every cell, into a thick solid with one hole. It treats the hole as a charge in a layered dielectric (after Komsa and Pasquarello, Phys. Rev. Lett. 110, 095505, 2013), whose permittivity is the slab's own answer to a field in r²SCAN. With a hole the bands' fillings are held, with few or no empty bands, so VASP's warnings of too few bands and of their order are expected. The energy is minimised until a step gains under 3 meV, or for at most 16 steps (twice, if those still gain over 30), in PBEsol from the ground state's orbitals, and then in each other functional from the last one's. That aims at the state which grows out of the ground state, though where the hole pulls an empty level down, electrons can drift into it. Charges are Bader's, from critic2, and count the hole's own. They're only a rough guide to a shift, since a hole makes its atom's basin swell, and the border between two atoms of one element moves easily. So a species' gain of Bader electrons overstates what the hole draws from the slab, most of all where its atom is bonded to the surface. A bond here is a distance within about 0.4 Å of the sum of two covalent radii.", "scale": "The calculation gives only differences, so each functional is made to match one measured line of each element, which no shift depends on: Al 2p3/2 at 72.7 eV from the Fermi level in aluminium (as given by Preobrajenski et al., 2021), with HSE06 made to match r²SCAN on AlCl3 gas instead; C 1s at 290.84 eV in CH4 gas (as given by Wang and Chong, 2025); O 1s at 539.9 eV in H2O gas (as given by Ozaki et al., 2016); Mg 2p3/2 at 49.5 eV from the Fermi level in magnesium (as given by the X-Ray Data Booklet), with HSE06 made to match r²SCAN on MgCp2 gas instead. ", "known_errors": "Our lab check was on OH, water and small molecules on oxides, half of them on TiO₂. r²SCAN missed 14 measured shifts between two lines of one element in one sample by 0.30 eV on average, or 11% of their mean size (HSE06 by 0.31 eV and PBEsol by 0.29 eV), and by 1.1 at most, and had the right sign in 14 of the 14 of 0.2 eV or more. It missed 4 distances between lines of unlike elements by 0.34 eV on average, or 0.16% (HSE06 by 0.26 eV and PBEsol by 0.53 eV), and by 0.5 at most. That met our own marks. It had no case like this one, with such a species on this sort of substrate, so these values' errors may be larger. The scale of Al and Mg is set in a metallic crystal, and carries over to other materials less well. On such scales r²SCAN's binding energies of gases were off from measurements by -0.1 to +0.1 eV for Sn, -1.2 to -0.3 eV for Ti, -1.1 to -0.3 eV for Cr, +0.3 to +0.4 eV for Fe and +0.2 to +0.9 eV for Co (at most 0.3%), and no other element was tested. A distance between such a line and another element's has that error too, and shifts between like compounds should be surer. On the molecules by which we chose the PAW files, r²SCAN's shifts differed on average from those of all-electron PySCF, whose whole core relaxes, by 0.15 eV for Al (6%; 6 molecules; 0.09 eV in the final-state part alone), 0.05 eV for C (1%; 10 molecules; 0.03 eV in the final-state part alone), 0.03 eV for O (2%; 8 molecules; 0.05 eV in the final-state part alone) and 0.29 eV for Mg (12%; 4 molecules; 0.07 eV in the final-state part alone). In tests on a few insulators and semiconductors, a line moved by 0.03 eV on average and 0.16 at most with the holes twice as far apart, at the same coverage (21 holes, in PBEsol); by 0.03 eV on average and 0.10 at most with a thicker slab (9 holes, in PBEsol); by 0.01 eV on average and 0.08 at most with a finer k-mesh (15 holes, in PBEsol); by 0.03 eV on average and 0.13 at most with a cutoff of 600 eV and exact projectors (9 holes, in r²SCAN). Between our thin slabs of one compound, the distance of the substrate's own lines from each other varies by up to about 0.4 eV (0.7 in SrTiO₃). No shift of a surface species from a free molecule was checked against measurements, and such a one also has the error of the face's vacuum level. The lines are for this coverage, and include the field of the species in the other cells. In three PBEsol tests outside metals, a quarter of the coverage moved a line by 0.14 to 0.37 eV, or 14 to 27% of the species' change to the vacuum level. A line also depends on its structure: bonds 0.02 Å shorter moved one molecule's Hf 4f by 0.22 eV.", "substrate": {"about": "Its own lines are of a hole on one atom near the clean slab's middle, which is only 2 Å under its outermost atoms, moved by their initial-state shifts to the mean of that element's atoms there.", "binding_energy_eV": {"Mg 2p3/2": {"r²SCAN": 53.14, "HSE06": 53.14, "PBEsol": 53.01}, "O 1s": {"r²SCAN": 533.87, "HSE06": 533.69, "PBEsol": 534.04}}, "electronic_permittivity_in_the_slab's_middle_in_r²SCAN": 3.1, "change_of_the_vacuum_level_from_the_clean_face's_in_r²SCAN_eV": 0.55}, "lines": [{"line": "Al 2p3/2", "atom": "Al1", "which_is": "Al in AlEt3, bonded to 3 C, and to O of the surface", "atoms_like_it_with_itself": 1, "bond_lengths_ang": {"C": [2.0, 2.01, 2.03], "surface O": [1.87]}, "height_over_the_clean_face's_outermost_heavy_atom_ang": 2.1, "binding_energy_eV": {"r²SCAN": 76.61, "HSE06": 76.5, "PBEsol": 76.54}, "shifts": [{"from": "free AlEt3's Al bonded to 3 C", "eV": {"r²SCAN": -2.3, "HSE06": -2.38, "PBEsol": -2.34}, "initial-state_part_in_r²SCAN_eV": -1.18, "final-state_part_in_r²SCAN_eV": -1.12}], "in_r²SCAN": {"bader_charge_without_and_with_the_hole_e": [2.31, 2.35], "species'_gain_of_bader_electrons_with_the_hole": 0.2, "correction_for_the_hole's_images_already_included_eV": 2.23}}, {"line": "C 1s", "atom": "C2", "which_is": "C in AlEt3, bonded to 2 H, C and Al", "atoms_like_it_with_itself": 3, "bond_lengths_ang": {"H": [1.1, 1.1], "C": [1.54], "Al": [2.01]}, "height_over_the_clean_face's_outermost_heavy_atom_ang": 2.7, "binding_energy_eV": {"r²SCAN": 287.69, "HSE06": 287.69, "PBEsol": 287.81}, "shifts": [{"from": "free AlEt3's C bonded to 2 H, C and Al", "eV": {"r²SCAN": -1.67, "HSE06": -1.7, "PBEsol": -1.67}, "initial-state_part_in_r²SCAN_eV": -0.69, "final-state_part_in_r²SCAN_eV": -0.98}], "in_r²SCAN": {"bader_charge_without_and_with_the_hole_e": [-0.65, -1.29], "species'_gain_of_bader_electrons_with_the_hole": 0.11, "range_of_the_like_atoms'_initial-state_shifts_from_this_one_eV": [-0.02, 0.04], "correction_for_the_hole's_images_already_included_eV": 2.28}}, {"line": "C 1s", "atom": "C3", "which_is": "C in AlEt3, bonded to 3 H and C", "atoms_like_it_with_itself": 3, "bond_lengths_ang": {"H": [1.09, 1.09, 1.09], "C": [1.54]}, "height_over_the_clean_face's_outermost_heavy_atom_ang": 4.2, "binding_energy_eV": {"r²SCAN": 288.94, "HSE06": 288.91, "PBEsol": 288.97}, "shifts": [{"from": "free AlEt3's C bonded to 3 H and C", "eV": {"r²SCAN": -1.41, "HSE06": -1.44, "PBEsol": -1.4}, "initial-state_part_in_r²SCAN_eV": -0.54, "final-state_part_in_r²SCAN_eV": -0.87}], "in_r²SCAN": {"bader_charge_without_and_with_the_hole_e": [0.09, -1.06], "species'_gain_of_bader_electrons_with_the_hole": 0.1, "range_of_the_like_atoms'_initial-state_shifts_from_this_one_eV": [-0.06, 0.07], "correction_for_the_hole's_images_already_included_eV": 2.44}}, {"line": "O 1s", "atom": "O4", "which_is": "surface O bonded to 5 Mg, and to Al of the species", "atoms_like_it_with_itself": 1, "bond_lengths_ang": {"Mg": [2.17, 2.18, 2.19, 2.2, 2.41], "species Al": [1.87]}, "height_over_the_clean_face's_outermost_heavy_atom_ang": 0.3, "binding_energy_eV": {"r²SCAN": 534.7, "HSE06": 534.54, "PBEsol": 534.78}, "shifts": [{"from": "the substrate's own line", "eV": {"r²SCAN": 0.83, "HSE06": 0.84, "PBEsol": 0.74}, "initial-state_part_in_r²SCAN_eV": 1.04, "final-state_part_in_r²SCAN_eV": -0.21}], "in_r²SCAN": {"bader_charge_without_and_with_the_hole_e": [-1.72, -0.99], "correction_for_the_hole's_images_already_included_eV": 2.06}}], "agreement_of_the_functionals": {"shifts_whose_sign_they_agree_on": 4, "shifts_whose_sign_they_disagree_on": 0, "their_mean_span": "0.06 eV, or 4% of the shifts' mean size"}, "clean_face's_top_atoms'_binding_energies_in_r²SCAN_eV": ["O bonded to 5 Mg, 0.0 Å deep: 533.71"], "structure": {"about": "In Å, with z along the outward normal. The atoms with lines are numbered, and the rest of the species and the slab's nearest atoms follow.", "cell_ang": [[11.866, 0.0, 0.0], [0.0, 11.866, 0.0], [0.0, 0.0, 20.0]], "atoms": ["Al1 0.00 0.00 0.00", "C2 0.69 -1.78 0.62", "C3 1.02 -1.68 2.12", "O4 -0.22 -0.12 -1.85", "H 1.18 -2.66 2.59", "H 1.92 -1.09 2.30", "H 0.21 -1.19 2.68", "H -0.10 -2.53 0.48", "H 1.58 -2.23 0.13", "C 0.74 2.80 1.02", "C 1.31 1.46 0.51", "H -0.02 2.65 1.79", "H 1.52 3.44 1.46", "H 0.26 3.36 0.21", "H 2.22 1.67 -0.07", "H 1.73 0.93 1.38", "C -2.65 -0.84 1.12", "C -1.78 0.39 0.83", "H -2.92 -1.39 0.21", "H -2.13 -1.55 1.77", "H -3.60 -0.59 1.61", "H -1.55 0.87 1.79", "H -2.38 1.15 0.31", "Mg -1.75 1.40 -2.11", "Mg -1.74 -1.65 -2.14", "Mg 1.32 -1.66 -2.08", "Mg 1.34 1.43 -2.08", "Mg -0.20 -0.12 -4.26", "O -0.22 2.85 -2.14", "O 2.78 2.87 -2.14", "O -3.18 -0.13 -2.15", "O -0.22 -3.09 -2.15", "O 2.77 -3.11 -2.12", "Mg 1.27 4.34 -2.15", "O 2.76 -0.13 -2.13", "O -3.19 -3.10 -2.12", "Mg 4.25 1.36 -2.16", "Mg -4.67 -1.60 -2.15", "O -3.19 2.85 -2.12", "O -1.68 -1.59 -4.21", "O -1.68 1.34 -4.21", "O 1.26 -1.59 -4.20", "O 1.26 1.35 -4.20", "Mg -1.69 4.33 -2.15", "Mg 1.27 7.28 -2.15", "Mg -4.67 1.36 -2.15", "O -0.21 5.81 -2.12"]}, "run_times": ["the ground state of a slab in VASP, in PBEsol and then r²SCAN and then HSE06, with its answer to a field (118 atoms): 466 s on 16 vCPUs (AMD EPYC).", "a core hole of a slab in VASP, in PBEsol and then r²SCAN and then HSE06, 4 runs (118 atoms): 425 to 511 s each on 16 vCPUs (AMD EPYC, Intel Xeon)."]}